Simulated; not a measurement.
{"property": "binding energies and charge levels of a defect pair", "host": "monoclinic ZrO₂", "formula": "ZrO2", "space_group": "P2_1/c", "defect": "Ca on a site of Zr next to La on a site of Zr", "symbol": "Ca_Zr–La_Zr", "method": "The defects' values and the gaps are calculated by DFT, and not measured. The main ones are the hybrid HSE06's, with PBE0's and r²SCAN's beside them where those were obtained. The program is the DFT code, a plane-wave PAW code, at 420 eV, with one mean-value k-point in each supercell. In every functional the cell is held at r²SCAN's lattice, and the host's sites and the distances between them are r²SCAN's. At each charge r²SCAN relaxed many starts in the small cell (sites, bonds made or broken, spins and random moves), and the best of those in the main cell. HSE06 then relaxed the best few at the charges that might be stable, with further starts where a carrier might settle on one atom. PBE0, whose gap is wider, relaxed HSE06's lowest states again. Charged cells have Kumagai and Oba's correction (Phys. Rev. B 89, 195205), by our own code, with the static permittivity. Band edges are the perfect crystal's in the same functional, a hybrid's from a coarse mesh plus r²SCAN's change to a fine one, and they aren't shifted to the measured gap. As a check of the size, r²SCAN's lowest structures were relaxed again in the large cell. There is no spin–orbit coupling, dispersion term or vibrational energy. Each run's spin is collinear and fixed. Open shells with no net spin were tried only on dangling bonds in a covalent crystal, or where some moments had turned over by themselves. Holes on separate anions were mostly tried only with parallel spins, so their net spin is undecided.", "known_error": "Against 60 measured levels of pairs, most of them in Si and none a deep one in an oxide, this method's HSE06 missed by 0.09 eV on average and by at most 0.42, so close levels or spins may be in the wrong order, and 14 of the 60 came out metastable or at or beyond a band's edge. Against 18 measured binding energies HSE06 missed by 0.21 eV on average and by at most 0.74, nearly always binding too strongly. Other functionals' values weren't checked against measurements. Levels in wide-gap oxides and nitrides are probably less sure, since they move with the share of exact exchange. The large cell moved about 95% of r²SCAN's levels and bindings by 0.09 eV or less, though it tends to move a layered host's further. Searching 61 defects again, with three times the random moves, found a lower state in HSE06 for 5 of them, by 0.2 to 0.5 eV, and at 7 of 183 stable charges.", "definitions": "The two parts are nearest neighbours of their kinds of site, and an interstitial lies beside its partner or on an atom beside it. A binding energy is the separate parts' energy less the pair's, so it's positive where they attract. At a fixed charge the parts share it in the cheapest way that their counted states allow, which may leave a hole (h⁺) or an electron (e⁻) to the crystal. At a given Fermi level each has its own stable charge, and electrons come and go at that level. A neutral defect is the lowest of its neutral state and its charged ones with their carriers given to the crystal, at the band's edge or self-trapped. Each charge has the lowest sites, shape and spin that were found for it, so a level may join states on unlike sites. Levels are thermodynamic. Stable charges, structures and unlabelled values are HSE06's. A level at or just beyond an edge is of a localised state, and may lie inside the real gap, above all where HSE06's is too narrow. Another functional's values are for the same charges, from its own valence band, and may lie outside its own gap. They're left out where no such state was obtained in it, or its lowest isn't counted. A state isn't counted if a carrier has over 30% of its weight spread on the far half of the atoms, so shallow, hydrogen-like levels are missing, and such a donor or acceptor shows as charged across the gap. Nor is one in which the host breaks down at an extreme charge, by joining its anions with more holes than the parts bring or by further atoms leaving their sites, though most that have a milder charge's shape do count, as do most pairs with v_O at +2. Such states weren't searched in full. A state's energy is its cell's less the perfect cell's, with its electrons exchanged at the valence band's top and no reservoir for its atoms. Its nearest atoms are in Å from its middle. An atom's moment is the spin in its share of the cell, which can be a neighbour's dangling bond's. A small v is a vacancy.", "notes_with_values_in_HSE06_unless_they_name_another_method": ["Some of these results are doubtful; see the notes after them."], "band_gap_eV": {"HSE06": 5.21, "PBE0": 5.97, "r2SCAN": 4.16}, "binding_energies": {"at_fixed_charge": [{"reaction": "Ca_Zr(0) + La_Zr(+2) → Ca_Zr–La_Zr(+2)", "doubt": "Undecided, since in HSE06 it would move by -1.5 eV with the rearranged states that aren't counted.", "binding_eV": {"HSE06": 0.81, "PBE0": 0.81}}, {"reaction": "Ca_Zr(0) + La_Zr(0) → Ca_Zr–La_Zr(0)", "binding_eV": {"HSE06": 0.75, "PBE0": 0.75, "r2SCAN": 0.74, "r2SCAN_in_the_large_cell": 0.76}}, {"reaction": "Ca_Zr(0) + La_Zr(-1) → Ca_Zr–La_Zr(-1)", "binding_eV": {"HSE06": 0.72, "PBE0": 0.73, "r2SCAN": 0.77, "r2SCAN_in_the_large_cell": 0.78}}, {"reaction": "Ca_Zr(-2) + La_Zr(-1) → Ca_Zr–La_Zr(-3)", "binding_eV": {"HSE06": -0.23, "PBE0": -0.23, "r2SCAN": -0.24, "r2SCAN_in_the_large_cell": -0.23}}], "by_fermi_level_in_HSE06": [{"fermi_level": "the host's own trapped hole's", "reaction": "Ca_Zr(0) + La_Zr(+2) → Ca_Zr–La_Zr(+2)", "doubt": "Undecided, since in HSE06 it would move by -2.1 eV with the rearranged states that aren't counted.", "binding_eV": {"HSE06": 0.81}}, {"fermi_level": "mid-gap", "reaction": "Ca_Zr(-2) + La_Zr(-1) → Ca_Zr–La_Zr(-3)", "binding_eV": {"HSE06": -0.23}}, {"fermi_level": "the conduction band's bottom", "reaction": "Ca_Zr(-2) + La_Zr(-1) → Ca_Zr–La_Zr(-3)", "binding_eV": {"HSE06": -0.23}}], "between_neutral_defects_in_HSE06": {"binding_eV": {"HSE06": 0.75}, "with_their_carriers_in_the_crystal": []}, "further_apart_in_r2SCAN": {"charge": -3, "about": "Some pairings beyond nearest neighbours, on the nearest pair's kinds of site, each relaxed once at its spin, with no search. A negative energy means that it's bound more strongly.", "pairings": [{"sites_apart_Å": 4.56, "energy_above_the_nearest_pair_eV": {"r2SCAN": -0.05}}]}}, "stable_charges_in_HSE06": [2, 0, -1, -3], "charge_transition_levels": [{"transition": "(+2/0)", "above_valence_band_eV": {"HSE06": 0.35, "PBE0": 0.73}, "below_conduction_band_in_HSE06_eV": 4.86}, {"transition": "(0/-1)", "above_valence_band_eV": {"HSE06": 0.76, "PBE0": 1.14, "r2SCAN": 0.13, "r2SCAN_in_the_large_cell": 0.15}, "below_conduction_band_in_HSE06_eV": 4.45}, {"transition": "(-1/-3)", "above_valence_band_eV": {"HSE06": 1.73, "PBE0": 2.12, "r2SCAN": 0.99, "r2SCAN_in_the_large_cell": 1.01}, "below_conduction_band_in_HSE06_eV": 3.48}], "levels_of_metastable_charges_between": [{"transition": "(+2/+1)", "above_valence_band_eV": {"HSE06": 0.38}, "below_conduction_band_in_HSE06_eV": 4.83}, {"transition": "(+1/0)", "above_valence_band_eV": {"HSE06": 0.31}, "below_conduction_band_in_HSE06_eV": 4.89}, {"transition": "(-1/-2)", "above_valence_band_eV": {"HSE06": 2.13, "r2SCAN": 1.2}, "below_conduction_band_in_HSE06_eV": 3.08}, {"transition": "(-2/-3)", "above_valence_band_eV": {"HSE06": 1.34, "r2SCAN": 0.79}, "below_conduction_band_in_HSE06_eV": 3.87}], "parts_alone": {"Ca_Zr": {"stable_charges_in_HSE06": [0, -2], "charge_transition_levels": [{"transition": "(0/-2)", "above_valence_band_eV": {"HSE06": 1.26, "PBE0": 1.64, "r2SCAN": 0.49, "r2SCAN_in_the_large_cell": 0.5}, "below_conduction_band_in_HSE06_eV": 3.95}], "levels_of_metastable_charges_between": [{"transition": "(0/-1)", "above_valence_band_eV": {"HSE06": 1.67, "PBE0": 2.05, "r2SCAN": 0.75, "r2SCAN_in_the_large_cell": 0.77}, "below_conduction_band_in_HSE06_eV": 3.54}, {"transition": "(-1/-2)", "above_valence_band_eV": {"HSE06": 0.85, "PBE0": 1.23, "r2SCAN": 0.23, "r2SCAN_in_the_large_cell": 0.24}, "below_conduction_band_in_HSE06_eV": 4.36}]}, "La_Zr": {"stable_charges_in_HSE06": [2, 1, 0, -1], "charge_transition_levels": [{"transition": "(+2/+1)", "above_valence_band_eV": {"HSE06": 0.28, "PBE0": 0.66}, "below_conduction_band_in_HSE06_eV": 4.93}, {"transition": "(+1/0)", "above_valence_band_eV": {"HSE06": 0.36, "PBE0": 0.74, "r2SCAN": -0.12, "r2SCAN_in_the_large_cell": -0.11}, "below_conduction_band_in_HSE06_eV": 4.85}, {"transition": "(0/-1)", "above_valence_band_eV": {"HSE06": 0.73, "PBE0": 1.11, "r2SCAN": 0.16, "r2SCAN_in_the_large_cell": 0.18}, "below_conduction_band_in_HSE06_eV": 4.47}]}}, "states": [{"method": "HSE06", "charge": 2, "stable_for_fermi_levels_eV": [0.0, 0.35], "net_spin_μB": 1, "structure": "One Ca lies 0.30 Å from a 7-fold site of Zr, with 7 O at 2.23 to 2.50 Å. One La lies on a 7-fold site of Zr, with 7 O at 2.23 to 3.08 Å. Those two atoms are 3.68 Å apart. Of the host's other atoms, these have drawn together: O–O from 2.80 to 1.31 Å. Its largest moments, in μB, are -0.82 on O, 0.50 on O, 0.47 on O, 0.47 on O and 0.39 on O. With opposed moments it may be a broken-symmetry stand-in, in which case the true spin state and the gaps to other spins may differ.", "energy_eV": {"HSE06": 309.094}, "of_which_Kumagai_Oba_correction_eV": 0.291, "nearest_atoms": ["Ca 0.32 1.27 -1.29", "La -0.32 -1.27 1.29", "O 1.09 2.71 0.22", "O -1.69 2.12 -1.75", "O -2.27 -2.23 0.78", "O 1.39 2.70 -2.65", "O 0.54 -2.76 2.78", "O 1.41 -0.02 0.26", "O 1.75 -0.13 -2.53", "O -1.38 0.80 1.70", "O 0.93 -2.80 -0.03", "O -1.02 -0.66 -1.64", "O 0.87 -0.02 3.00", "O -0.96 -0.18 -2.86", "O -1.91 2.87 1.00", "O 3.36 2.84 0.92"], "next_state_found": {"method": "HSE06", "higher_by_eV": {"HSE06": 0.0}, "net_spin_μB": 3, "structure": "One Ca lies 0.30 Å from a 7-fold site of Zr, with 7 O at 2.22 to 2.49 Å. One La lies on a 7-fold site of Zr, with 7 O at 2.23 to 3.08 Å. Those two atoms are 3.68 Å apart. Of the host's other atoms, these have drawn together: O–O from 2.80 to 1.31 Å. Its largest moments, in μB, are 0.82 on O, 0.50 on O, 0.47 on O, 0.47 on O and 0.39 on O."}}, {"method": "HSE06", "charge": 1, "stable_for_fermi_levels_eV": null, "net_spin_μB": 2, "structure": "One Ca lies on a 7-fold site of Zr, with 7 O at 2.17 to 2.45 Å. One La lies on a 7-fold site of Zr, with 7 O at 2.26 to 3.12 Å. Those two atoms are 3.69 Å apart. Of the host's other atoms, these have drawn together: O–O from 2.80 to 1.32 Å. Its largest moments, in μB, are 0.82 on O, 0.46 on O and 0.39 on O.", "energy_eV": {"HSE06": 309.473}, "of_which_Kumagai_Oba_correction_eV": 0.083}, {"method": "HSE06", "charge": 0, "stable_for_fermi_levels_eV": [0.35, 0.76], "net_spin_μB": 1, "structure": "One O lies between the sites, with 1 O at 1.30 Å, 1 Zr at 2.29 Å, 1 Ca at 2.44 Å and 1 La at 2.60 Å. One La lies on a 7-fold site of Zr, with 7 O at 2.26 to 2.60 Å. One Ca lies on a 7-fold site of Zr, with 7 O at 2.16 to 2.50 Å. A 3-fold site of O is empty, 1.82 Å from the O, 2.00 Å from the La and 2.25 Å from the Ca. Its largest moments, in μB, are 0.49 on O and 0.42 on O.", "energy_eV": {"HSE06": 309.786}, "of_which_Kumagai_Oba_correction_eV": 0, "nearest_atoms": ["O 0.30 -0.31 -1.11", "La -1.65 -1.15 0.39", "Ca 1.30 1.61 0.03", "O 0.32 0.61 -2.04", "O 2.02 3.00 1.51", "O -0.72 2.41 -0.36", "O 2.43 3.03 -1.28", "O -0.41 -2.86 -0.40", "Zr 1.80 -0.94 -2.72", "O 2.23 0.25 1.66", "O -2.49 0.40 -1.14", "O -0.80 -1.92 2.43", "O -3.31 -2.42 1.48", "O -2.91 0.44 1.68", "O -2.85 -2.33 -1.32", "O 2.85 0.18 -1.14", "Zr 0.92 -0.89 2.80", "O 0.00 -1.96 -3.01", "O -0.35 0.70 3.19", "O 2.38 -2.37 -1.26", "O 1.86 -2.35 1.38"], "next_state_found": {"method": "HSE06", "higher_by_eV": {"HSE06": 0.06}, "net_spin_μB": 1, "structure": "One O lies between the sites, with 1 O at 1.31 Å, 2 Zr at 2.35 to 2.84 Å, 1 Ca at 2.54 Å and 1 La at 2.54 Å. One Ca lies on a 7-fold site of Zr, with 7 O at 2.15 to 2.54 Å. One La lies on a 7-fold site of Zr, with 8 O at 2.24 to 3.14 Å. A 3-fold site of O is empty, 1.20 Å from the O, 2.37 Å from the Ca and 1.97 Å from the La. Of the host's other atoms, these have drawn apart: Zr–O from 2.16 to 2.82 Å. Its largest moments, in μB, are 0.47 on O and 0.40 on O."}}, {"method": "HSE06", "charge": -1, "stable_for_fermi_levels_eV": [0.76, 1.73], "net_spin_μB": 0, "structure": "One O lies between the sites, with 1 O at 1.44 Å, 1 Zr at 2.21 Å, 1 Ca at 2.29 Å and 1 La at 2.47 Å. One La lies on a 7-fold site of Zr, with 7 O at 2.26 to 2.47 Å. One Ca lies on a 7-fold site of Zr, with 7 O at 2.22 to 2.40 Å. A 3-fold site of O is empty, 1.69 Å from the O, 1.92 Å from the La and 2.23 Å from the Ca.", "energy_eV": {"HSE06": 310.548}, "of_which_Kumagai_Oba_correction_eV": 0.058, "nearest_atoms": ["O 0.32 -0.30 -0.98", "La -1.61 -1.11 0.34", "Ca 1.27 1.55 -0.04", "O 0.37 0.70 -2.01", "Zr 1.67 -0.87 -2.64", "O 1.98 3.00 1.49", "O -0.77 2.41 -0.33", "O -0.48 -2.93 -0.37", "O 2.42 3.04 -1.29", "O -2.54 0.41 -1.16", "O 2.23 0.25 1.67", "O -0.83 -1.89 2.42", "O 2.92 0.19 -1.12", "Zr 0.90 -0.88 2.79", "O -2.88 -2.32 -1.33", "O -3.33 -2.40 1.46", "O -2.92 0.45 1.66", "O -0.06 -1.97 -3.02", "O -0.38 0.71 3.19", "O 2.33 -2.36 -1.24", "O 1.83 -2.35 1.39"], "next_state_found": {"method": "HSE06", "higher_by_eV": {"HSE06": 0.24}, "net_spin_μB": 0, "structure": "One O lies between the sites, with 1 O at 1.45 Å, 2 Zr at 2.31 to 2.67 Å, 1 Ca at 2.38 Å and 1 La at 2.55 Å. One Ca lies on a 7-fold site of Zr, with 7 O at 2.18 to 2.38 Å. One La lies on a 7-fold site of Zr, with 8 O at 2.26 to 3.04 Å. A 3-fold site of O is empty, 1.29 Å from the O, 2.35 Å from the Ca and 1.88 Å from the La."}}, {"method": "HSE06", "charge": -2, "stable_for_fermi_levels_eV": null, "net_spin_μB": 1, "structure": "One Ca lies on a 7-fold site of Zr, with 7 O at 2.19 to 2.55 Å. One La lies on a 7-fold site of Zr, with 7 O at 2.26 to 2.47 Å. Those two atoms are 3.89 Å apart. Its largest moments, in μB, are 0.56 on O and 0.39 on O.", "energy_eV": {"HSE06": 312.676}, "of_which_Kumagai_Oba_correction_eV": 0.297}, {"method": "HSE06", "charge": -3, "stable_for_fermi_levels_eV": [1.73, 5.21], "net_spin_μB": 0, "structure": "One Ca lies on a 7-fold site of Zr, with 7 O at 2.18 to 2.41 Å. One La lies on a 7-fold site of Zr, with 7 O at 2.27 to 2.45 Å. Those two atoms are 3.45 Å apart.", "energy_eV": {"HSE06": 314.012}, "of_which_Kumagai_Oba_correction_eV": 0.705, "nearest_atoms": ["Ca -1.13 1.29 -0.19", "La 1.13 -1.29 0.19", "O -2.99 2.37 -0.55", "O -2.28 -0.47 0.58", "O 3.12 -0.27 0.61", "O 0.44 0.16 -1.46", "O -0.33 2.84 1.32", "O 2.39 -3.08 -0.55", "O -1.99 0.45 -2.24", "O -0.01 0.22 1.65", "O 0.13 2.90 -1.46", "O -0.52 -2.65 1.33", "O 2.00 -2.13 2.29", "O -0.07 -2.56 -1.53"], "next_state_found": {"method": "HSE06", "higher_by_eV": {"HSE06": 0.04}, "net_spin_μB": 0, "structure": "One Ca lies on a 7-fold site of Zr, with 7 O at 2.21 to 2.41 Å. One La lies on a 7-fold site of Zr, with 7 O at 2.27 to 2.46 Å. Those two atoms are 3.54 Å apart."}}], "search": {"charges_tried": [-5, -4, -3, -2, -1, 0, 1, 2], "r2SCAN_relaxations_in_the_small_cell": 504, "r2SCAN_relaxations_in_the_main_cell": 44, "HSE06_relaxations": 46}, "host_crystal": {"lattice": "relaxed in r²SCAN", "primitive_cell_Å": ["5.1540 0.0000 -0.0098", "0.0000 5.2256 0.0000", "-0.8618 0.0000 5.2606"], "atoms_Å": ["Zr 0.9036 0.2201 1.5249", "Zr 3.3885 5.0055 3.7259", "Zr 3.8195 2.8328 1.0956", "Zr 0.4727 2.3927 4.1552", "O -0.1904 3.8812 2.7459", "O 4.4826 1.3444 2.5049", "O 4.0516 1.2684 5.1352", "O 0.2405 3.9572 0.1156", "O 1.6574 0.8734 3.4432", "O 2.6348 4.3522 1.8076", "O 2.2039 3.4861 4.4379", "O 2.0883 1.7394 0.8129"], "static_permittivity_in_r2SCAN_xx_yy_zz": [22.5, 21.0, 16.8], "supercells": {"small": {"atoms": 72, "nearest_image_Å": 9.6}, "main": {"atoms": 144, "nearest_image_Å": 12.5, "matrix": [[-1, -2, -1], [1, -2, 1], [-2, 1, 1]], "k_point": [0.23, -0.23, 0.208]}, "large": {"atoms": 288, "nearest_image_Å": 16}}}, "notes_on_the_results": {"notes_with_values_in_HSE06_unless_they_name_another_method": ["Ca_Zr–La_Zr(+2) has another spin within 0.1 eV, so its spin is undecided.", "Ca_Zr–La_Zr(+2) has more bonds between the host's anions than at -3, so its further holes may be held by the rearranged host as much as by the defect.", "Ca_Zr–La_Zr(0) has more of the host's atoms off their sites than at -3, so its further carriers may be held by the rearranged host as much as by the defect.", "Ca_Zr–La_Zr(-1) has more of the host's atoms off their sites than at -3, so its further carriers may be held by the rearranged host as much as by the defect.", "Ca_Zr–La_Zr(+1) has a state in which atoms of the host have joined or left their sites to take the further holes, which isn't counted. It would lie under the less positive charges for a Fermi level below 0.58 eV.", "Ca_Zr(0) has more of the host's atoms off their sites than at -2, so its further carriers may be held by the rearranged host as much as by the defect.", "Ca_Zr(+1) has a state in which atoms of the host have joined or left their sites to take the further holes, which isn't counted. It would lie under the less positive charges for a Fermi level below 0.85 eV.", "Ca_Zr(+2) has a state in which atoms of the host have joined or left their sites to take the further holes, which isn't counted. It would lie under the less positive charges for a Fermi level below 0.83 eV.", "La_Zr(+1) has a state in which atoms of the host have joined or left their sites to take the further holes, which isn't counted. It would lie under the less positive charges for a Fermi level below 1.02 eV. The state that is given lies 0.96 eV above it.", "La_Zr(+2) has a state in which atoms of the host have joined or left their sites to take the further holes, which isn't counted. It would lie under the less positive charges for a Fermi level below 0.73 eV. The state that is given lies 0.82 eV above it.", "In HSE06 the host traps a hole by itself, 0.17 eV from the band's edge, so a further one that a defect holds no more than 0.05 eV deeper isn't counted."]}, "run_times": ["search of many r²SCAN relaxations, four at a time, in the small cell, 11 runs (72 atoms): 603 to 2,341 s each on 16 vCPUs (AMD EPYC).", "r²SCAN relaxation, in the main cell, 46 runs: 39 to 328 s each on 8 vCPUs (AMD EPYC, Intel Xeon).", "HSE06 band edges, in the primitive cell (12 atoms): 15 s on 32 vCPUs (AMD EPYC).", "r²SCAN band edges, in the primitive cell, 2 runs (12 atoms): 4 to 33 s each on 32 vCPUs (AMD EPYC).", "HSE06 relaxation, in the main cell, 47 runs: 6 to 32 s each on one H100.", "r²SCAN relaxation, in the large cell, 6 runs: 4 to 13 s each on one H100.", "PBE0 relaxation, in the main cell, 6 runs: 5 to 17 s each on one H100.", "PBE0 band edges, in the primitive cell (12 atoms): 13 s on 32 vCPUs (AMD EPYC)."]}